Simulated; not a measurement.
{"formula": "BaSr3S4", "space_group": "Cmmm", "property": "relaxed structure and formation energy", "method": {"name": "r²SCAN+rVV10", "program": "dft", "known_error": "On compounds with a large volume per atom in our tests, it missed measured formation enthalpies by 0.06 eV per atom and volumes by 1.7% on average. Its competing phases and elements may have used any of our builds. Put on one zero, their energies agreed within 0.13 meV per atom in nine of ten, but about one magnetic run in fifty ended in another state."}, "notes": ["A learned potential took the relaxation's first steps, and DFT finished it. No distortion of lower symmetry was looked for, except any that an order of spins or orbitals brings, so the crystal may be unstable against one.", "The hull is built from a list of measured and predicted phases of these elements, in the same method. Most of those were relaxed by a learned potential and then loosely by DFT, which in a few left the potential's cell as it was.", "A label such as Sr1 counts that element's sites, in the structure's order.", "The formation energy is relative to bcc Ba, fcc Sr (ferromagnetic in r²SCAN+rVV10, unlike the real metal; the moments lower that metal by about 8 meV per Sr atom) and orthorhombic S₈.", "Our list of phases has no other structure of this formula, so none was compared.", "The gap in r²SCAN+rVV10 is typically 20 to 30% too narrow, by our tests."], "structure": {"cell": {"a": 8.655, "b": 12.23, "c": 4.321}, "sites": [["Ba", "2a", 0, 0, 0], ["Sr", "2b", 0.5, 0, 0], ["Sr", "4f", 0.25, 0.25, 0.5], ["S", "4h", 0.2598, 0, 0.5], ["S", "4i", 0, 0.2547, 0]], "relaxed_in": "r²SCAN+rVV10", "before_relaxation": {"source": "a calculated one from the Alexandria database", "space_group": "Cmmm", "cell": {"a": 8.728, "b": 12.336, "c": 4.36}, "sites": [["Ba", "2a", 0, 0, 0], ["Sr", "2b", 0.5, 0, 0], ["Sr", "4f", 0.25, 0.25, 0.5], ["S", "4h", 0.2601, 0, 0.5], ["S", "4i", 0, 0.2549, 0]]}}, "values": {"formation_energy_eV_per_atom": -2.463, "energy_above_hull_meV_per_atom": 16, "cohesive_energy_eV_per_atom": 5.01, "band_gap_eV": 2.69, "gap_is_direct": true, "least_direct_gap_eV": 2.69, "density_g_per_cm3": 3.84, "volume_Å3_per_atom": 28.58, "magnetic_order": "none", "dimensions_of_bonding": 3, "is_polar": false, "nearest_neighbours_Å": {"Sr–S": 3.0, "Ba–S": 3.12}, "neighbours": {"Ba": "6 S at 3.12 Å [BaS₆ octahedron]", "Sr1": "6 S at 3.00 Å [SrS₆ octahedron]", "Sr2": "6 S at 3.06 Å [SrS₆ octahedron]", "S1": "4 Sr (2 at 3.00 and 2 at 3.06 Å) and 2 Ba at 3.12 Å", "S2": "5 Sr (1 at 3.00 and 4 at 3.06 Å) and 1 Ba at 3.12 Å"}, "lowest_mixture_of_other_formulas": [{"formula": "SrS", "space_group": "Fm-3m", "share_of_atoms": 0.75, "formation_energy_eV_per_atom": -2.489, "structure_is_from": "the Materials Project"}, {"formula": "BaS", "space_group": "Fm-3m", "share_of_atoms": 0.25, "formation_energy_eV_per_atom": -2.448, "structure_is_from": "the Materials Project"}], "energy_above_that_mixture_meV_per_atom": 16}, "notes_on_the_results": {"notes": ["Through its 6 S, Ba shares edges with 2 Ba and 10 Sr, and corners with 6 Sr. Through its 6 S, Sr1 shares edges with 2 Ba and 10 Sr, and corners with 6 Ba. Through its 6 S, Sr2 shares edges with 4 Ba and 8 Sr, and corners with 6 Sr (Sr–S–Sr 177 to 178°).", "The relaxed crystal is itself among the listed phases, one from Alexandria.", "No moments survive from a start with parallel spins.", "The band gap is direct, at Γ. The conduction bands are as low at the zone-boundary point k = (0, 1, 0.5), to within 0.01 eV. Here k is in the reciprocal axes of the conventional cell."]}, "run_times": {"relaxation_and_ground_state": ["The learned potential PET-MAD, first guess at the structure, which DFT may not use (8 atoms): 12 s on 4 vCPUs (AMD EPYC).", "r²SCAN+rVV10 single point, 2 runs (8 atoms): 10 s (54 k-points, spin-polarised) and 10 s (180 k-points) on 4 vCPUs (AMD EPYC).", "r²SCAN+rVV10 relaxation (8 atoms, 54 k-points, 5 steps): 12 s on 4 vCPUs (AMD EPYC).", "r²SCAN+rVV10 single point with band energies, 2 runs (8 atoms, 54 k-points): 9 s (bands at 21 k-points) and 12 s (bands at 72 k-points) on 4 vCPUs (AMD EPYC).", "Together these used 4.3 vCPU-minutes."]}}